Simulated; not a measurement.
{"formula": "RuTe2", "space_group": "Pa-3", "property": "band gap", "method": {"name": "HSE06, without phonons or spin–orbit coupling, but for the values that name the coupling", "program": "dft"}, "notes": ["HSE06's band edges were sought on its k-mesh, at points where the ground state's bands lie at or near their edges, and where its own levels pointed to a narrower gap. So a place that symmetry doesn't fix is usually taken from those bands, and is only rough.", "The change that spin–orbit coupling makes to the gap is from HSE06 made self-consistent with it.", "Coordinates of k are in the reciprocal axes of the conventional cell.", "The remaining notes are on the crystal's structure and ground state.", "A real form can lie above another if it is made at high pressure or temperature. DFT can also misrank two forms, as r²SCAN puts rutile above anatase, and hcp Co above bcc."], "values": {"band_gap_eV": 0.74, "gap_type": "indirect", "valence_top_at": "near k = (0.39, 0, 0.35)", "conduction_bottom_at": "Γ", "least_direct_gap_eV": 1.01, "least_direct_gap_at": "Γ", "band_gap_with_spin_orbit_eV": 0.72, "least_direct_gap_with_spin_orbit_eV": 0.97}, "structure": {"cell": {"a": 6.442}, "sites": [["Ru", "4a", 0, 0, 0], ["Te", "8c", 0.3734, 0.3734, 0.3734]], "relaxed_in": "r²SCAN", "starting_structure": "a measured one from the Crystallography Open Database"}, "measured": ["The measured band gap is 0.39 eV, an indirect gap, corrected for the Burstein–Moss shift, at an unstated temperature, by optical absorption, on a single crystal, taken here to be of the form with space group Pa-3 (Huang et al., Journal of Crystal Growth, 1994).", "A measured gap includes the effects of vibrations and of spin–orbit coupling, which usually narrow it, and an optical one is lower again by the exciton's binding. Where the gap is indirect, a value that isn't said to be direct or indirect may be the lowest direct gap."], "ground_state": {"method": "r²SCAN", "program": "dft", "energy_above_hull_meV_per_atom": 11, "band_gap_eV": 0.3, "band_gap_with_spin_orbit_eV": 0.28, "magnetic_order": "none"}, "notes_on_the_results": {"notes": ["The remaining notes are on the crystal's structure and ground state.", "The crystal lies 11 meV per atom above another structure of this formula, a measured one (COD 1528256) in space group Pnnm."], "on_the_method": {"known_error": "In our tests on 13 compounds of Ru, Rh or Os without moments, to which it gave under 2.3 eV, HSE06's gap was always wider than the measured one, by 0.35 eV on average."}}, "run_times": {"this_property": ["HSE06 single point with band energies, 2 runs (12 atoms): 18 s (3×3×3 k-mesh, bands at 1 k-point) and 36 s (54 k-points, bands at 2 k-points) on 16 vCPUs (AMD EPYC).", "HSE06 single point (12 atoms, 54 k-points): 31 s on 16 vCPUs (AMD EPYC).", "HSE06+SOC single point with band energies (12 atoms, 3×3×3 k-mesh, bands at 1 k-point): 87 s on 32 vCPUs (AMD EPYC).", "Together these used 69 vCPU-minutes."]}}